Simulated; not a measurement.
{"formula": "CaMn3Al9", "space_group": "C2/m", "property": "Bader charges", "method": {"name": "r²SCAN, with Bader's analysis of the density", "program": "our DFT code", "known_error": "In our tests on over 100 crystals, our DFT code's and VASP's mean charges of an element differed by 0.01 e in the median, and by about 0.3 e at most, in perchlorates, where our DFT code's match a calculation with all the electrons."}, "notes": ["Sites are numbered by element in the order of the structure's list, and are given only where an element's atoms differ by 0.05 e or more.", "A Bader charge is not an oxidation state: in a salt it's usually smaller, and in an alloy it also counts how the atoms share the space.", "Our own script averages the atoms' charges, and gives any maximum of the density on a bond between two like atoms of a non-metal or metalloid to those atoms.", "Electrons between the atoms, as in an electride, count as an atom's unless the density has a maximum there.", "The remaining notes are on the crystal's structure and ground state.", "r²SCAN can give a metal moments that are too large, or that the real one lacks, and can choose the wrong order."], "caution": "The crystal's structure or ground state is in some doubt; see the notes after the results.", "values": {"mean_charges_e": {"Ca": 1.32, "Mn": -1.1, "Al": 0.22}, "charges_of_unlike_sites_e": {"Mn1": -1.25, "Mn2": -1.03, "Al1": -0.13, "Al2": 0.24, "Al3": 0.29}, "mean_basin_volumes_Å3": {"Ca": 13.3, "Mn": 18.8, "Al": 15.4}}, "structure": {"cell": {"a": 5.136, "b": 12.822, "c": 6.805, "beta": 111.55}, "sites": [["Ca", "2a", 0, 0, 0], ["Mn", "2d", 0, 0.5, 0.5], ["Mn", "4e", 0.25, 0.25, 0], ["Al", "2c", 0, 0, 0.5], ["Al", "8j", 0.0983, 0.3865, 0.2187], ["Al", "8j", 0.1784, 0.1756, 0.3427]], "relaxed_in": "r²SCAN", "starting_structure": "a calculated one from the Materials Project"}, "ground_state": {"method": "r²SCAN", "program": "our DFT code", "energy_above_hull_meV_per_atom": 3, "magnetic_order": "antiferromagnetic"}, "notes_on_the_results": {"notes": ["The remaining notes are on the crystal's structure and ground state.", "Against the structure on which the magnetic orders were first compared, the lowest one's relaxation strains the crystal by up to 1.5% and shifts atoms by up to 0.05 Å."]}, "run_times": {"this_property": ["Our DFT code, r²SCAN single point with Bader charges (26 atoms, 240 k-points, spin-polarised): 1.8 min on 16 vCPUs (AMD EPYC)."]}}